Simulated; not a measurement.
{"formula": "Rh2Ga", "space_group": "P6_3/mmc", "property": "plasma frequency and Fermi velocity", "method": {"name": "r²SCAN", "program": "The DFT code and BoltzTraP2 26.3.1", "known_error": "In our tests on 28 metals, its plasma frequencies missed the measured ones by 13% in the median and were mostly too high, most of all in the magnets Fe and FeSn, at 1.7 and 2.6 times the measured."}, "notes": ["BoltzTraP2 interpolated the bands from 480 irreducible k-points. The sums over the Fermi surface are at 300 K, without spin–orbit coupling. The plasma frequency is Drude's, unscreened. All electrons are taken to have one mean free path λ, which isn't calculated. Correlations that make electrons heavier are left out."], "caution": "The crystal's structure or ground state is in some doubt; see the notes after the results.", "values": {"plasma_frequency_eV": 5.0, "rms_fermi_velocity_1e5_m_per_s": 4.75, "resistivity_times_mean_free_path_1e-16_ohm_m2": 9.64, "lowest_plasma_frequency_eV": 4.01, "highest_plasma_frequency_eV": 6.54, "resistivity_times_mean_free_path_along_best_axis_1e-16_ohm_m2": 5.53, "resistivity_times_mean_free_path_along_worst_axis_1e-16_ohm_m2": 15.4}, "structure": {"cell": {"a": 4.294, "c": 5.202}, "sites": [["Rh", "2a", 0, 0, 0], ["Rh", "2c", "1/3", "2/3", 0.25], ["Ga", "2d", "1/3", "2/3", 0.75]], "relaxed_in": "r²SCAN", "starting_structure": "a calculated one from the Alexandria database"}, "ground_state": {"method": "r²SCAN", "program": "dft", "energy_above_hull_meV_per_atom": 67, "magnetic_order": "none"}, "notes_on_the_results": {"notes": ["The plasma frequency is 4.01 eV in the ab plane and 6.54 along c, with a root mean square of 5.00. On their own k-mesh, these sums have 0.59 states per eV and atom at the Fermi level.", "The resistivity times λ is 15.4 × 10⁻¹⁶ Ω m² in the ab plane and 5.53 along c, with a harmonic mean of 9.64.", "The remaining notes are on the crystal's structure and ground state.", "The crystal lies 67 meV per atom above another structure of this formula, one from Alexandria in space group Pnma."]}, "run_times": {"this_property": ["r²SCAN single point with band energies, 4 runs (6 atoms, 648 k-points): from 12 s (bands at 80 k-points) to 31 s (bands at 320 k-points) on 4 vCPUs (Intel Xeon), summing to 87 s.", "r²SCAN single point with band energies (6 atoms, 648 k-points, bands at 480 k-points): 6 s on 16 vCPUs (Intel Xeon).", "BoltzTraP2, band interpolation and Boltzmann transport, 3 runs (6 atoms): from 4 s (6 bands, 80 irreducible k-points) to 10 s (6 bands, 480 irreducible k-points) on 4 vCPUs (AMD EPYC), summing to 22 s.", "Together these used 8.9 vCPU-minutes."]}}